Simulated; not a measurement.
{"step": "N2H4* → NH2NH* + H*", "covered_by": "CH2CHCH2*, 2 in the cell, or 1.8 a nm²", "face": "Ir(211)", "about": "Part of a network of reactions for the thermal atomic layer deposition of Ir on itself. The slab was cut from the crystal at rev-vdW-DF2's lattice (a = 3.859 Å), and is 8.5 Å thick, with its lowest 50% of atoms held. It has (111) terraces three atoms wide, between (100) steps. In rev-vdW-DF2's tests of this slab with Cl, CO and an adatom, a finer k-mesh than the energies' moved an energy of adsorption by up to 0.008 eV (0.4%), a wider cell (where the site was the same) by 0.009 eV (0.5%), and more held layers by 0.02 eV (1.2%), where the percentages are of those energies' mean size.", "method": "Plane-wave PAW DFT in our DFT code. rev-vdW-DF2 made the structures and vibrations, from starts that learned potentials proposed, and r²SCAN+rVV10, optB88-vdW and RPBE are single points on those structures. optB88-vdW is close kin to rev-vdW-DF2, so their agreement shows little. RPBE has no dispersion, so it binds large fragments too weakly, to the slab and to each other. A star marks what is adsorbed. Energies are electronic, with no zero-point energy unless they say so. PET-MAD ran with D3 dispersion. The slab is Ir72, with its lowest 36 atoms held, in a cell of 1.09 nm² by 25 Å, with a dipole correction. Its k-mesh is 2×2 shifted for structures and 3×3 shifted for energies, which are extrapolated from a Gaussian smearing of 0.2 eV. Each energy had a search for lower electronic states. rev-vdW-DF2's also tested for a magnet, and the other methods have spin only where it found one. In a bond or a structure the slab's atoms are marked (s) and the layer's (l), and z is from the slab's highest atom under the layer alone. Atoms count as bonded within 1.22 times the sum of their covalent radii plus 0.1 Å, and hollows of different stacking aren't told apart. Wavenumbers are with the slab held still, so by the reduced mass the stretch of a bond to one of its atoms is too low, by up to about half where that atom is much the lighter. The layer is held still too, so the stretch of a heavy atom's bond to one of its light atoms can be several times too low. The layer's copies are spectators, and whatever the equation names is added to them. Every structure has that same count, which stay whole on the slab but are arranged anew, and its energy is taken against the layer alone, as its own search arranged it, which needn't be the lowest way. What is added can squeeze the spectators into the rest of a small cell, which can cost more than on a wide face at this coverage. Only a metal atom that is added, bare or in a complex, may bond to spectators, and not if one of its ligands is their like. Any other bond to one counts as another species, and so as another step. Whether such a layer would form, or last at a process's temperature, isn't tested here. Each reactant and product is at its lowest found, in a cell of its own with the whole layer.", "the_layer_alone_in_rev-vdW-DF2": {"copies_by_their_bonds": {"C to 1 Ir (×2); C to 2 Ir": 2}}, "search": "The learned potential PET-MAD began 18 scans and 40 guesses with the bonds half made, tried tops in 64 further arrangements of the spectators, and refined the lowest. DFT tried 3 of its lowest paths, and a lower one may exist. Moves between sites, of the spectators too, are taken to be faster than the step.", "known_errors": ["Against 15 barriers of small molecules on Ru, Rh, Ir and NiAl, derived from measurements (three are those of functionals that match molecular beams, one of them RPBE), the mean absolute error was 0.41 eV (46% of the mean size) in rev-vdW-DF2, 0.50 (55%) in r²SCAN+rVV10, 0.35 (39%) in optB88-vdW and 0.16 (18%) in RPBE. On average rev-vdW-DF2 put the 7 from the gas 0.56 eV (77%) too low, the 5 splittings on the surface 0.29 eV (31%) too low and the 3 recombinations 0.28 eV (22%) too high. In rev-vdW-DF2, 29 differences between them of over 0.2 eV (0.87 on average) were 58% off, and 86% had the right sign. So rev-vdW-DF2 missed our pass mark (0.2 eV and 25%, with differences under 50% off and 85% right in sign). RPBE met it. Trends between faces are barely tested. No measured case had a halogen, a precursor or a large ligand, or was on Mo or a silicide.", "That check is of clean faces. Among spectators only two values were checked, water's binding among O on Ru and CO's barrier to burning among O on Rh (with 0.44 of a layer, against the measured 0.5), and the mean absolute error was 0.18 eV (20% of the mean size) in rev-vdW-DF2, 0.33 (37%) in r²SCAN+rVV10, 0.18 (21%) in optB88-vdW and 0.27 (30%) in RPBE. These are too few for a pass.", "A lower arrangement may exist. A fragment that is no step's reactant has seldom had such a start.", "Of 161 random states and tops on covered faces, a search twice as long from another seed found one lower by over 0.1 eV for 29 (18%), by 1.12 eV at most, and only a higher one for 25. It found one for 1 of the 2 that had none.", "In 14 random cases with no spin in the narrower cells, VASP's r²SCAN+rVV10 gave the saddles' heights over their two ends within 0.008 eV of this program's on average (1.0% of their mean size), and 0.04 eV at worst."], "outcome": "The top is a saddle that was converged on DFT's forces, with a negative curvature along its mode. DFT relaxations from its two sides gave the structures before and after it. Those could stop at 0.05 eV/Å, so either may be a shelf and no true minimum.", "top_above_the_reactants_eV": {"covered": {"rev-vdW-DF2": 0.55, "r²SCAN+rVV10": 0.58, "optB88-vdW": 0.59, "RPBE": 0.62, "range": "0.07 eV, 12% of their mean size (0.04 eV without RPBE)"}, "clean": {"rev-vdW-DF2": 0.66, "r²SCAN+rVV10": 0.7, "optB88-vdW": 0.7, "RPBE": 0.75}}, "top_above_the_free_molecule_eV": {"covered": {"rev-vdW-DF2": -1.03, "r²SCAN+rVV10": -1.22, "optB88-vdW": -0.94, "RPBE": 0.02, "range": "1.24 eV, 155% of their mean size (0.28 eV without RPBE)", "signs": "too near zero to tell"}, "clean": {"rev-vdW-DF2": -1.42, "r²SCAN+rVV10": -1.64, "optB88-vdW": -1.31, "RPBE": -0.48}}, "top_above_the_products_eV": {"covered": {"rev-vdW-DF2": 1.26, "r²SCAN+rVV10": 1.36, "optB88-vdW": 1.29, "RPBE": 1.31, "range": "0.10 eV, 8% of their mean size (0.10 eV without RPBE)"}, "clean": {"rev-vdW-DF2": 1.19, "r²SCAN+rVV10": 1.33, "optB88-vdW": 1.18, "RPBE": 1.14}}, "reaction_energy_eV": {"covered": {"rev-vdW-DF2": -0.71, "r²SCAN+rVV10": -0.78, "optB88-vdW": -0.71, "RPBE": -0.69, "range": "0.09 eV, 12% of their mean size (0.07 eV without RPBE)", "signs": "agree"}, "clean": {"rev-vdW-DF2": -0.53, "r²SCAN+rVV10": -0.63, "optB88-vdW": -0.48, "RPBE": -0.38}}, "rise_of_the_top_from_the_clean_face_eV": {"rev-vdW-DF2": 0.39, "r²SCAN+rVV10": 0.43, "optB88-vdW": 0.37, "RPBE": 0.5, "range": "0.13 eV, 31% of their mean size (0.06 eV without RPBE)", "signs": "agree"}, "rates": {"about": "By transition-state theory, at kT/h over the highest in free energy of the top and the two sides, with no tunnelling, diffusion or count of equivalent paths. Where two fragments meet, a constant is per site, and is to be multiplied by both coverages. The adsorbate's atoms vibrate harmonically on a rigid slab, with imaginary modes and those under 50 cm⁻¹ raised to that, which understates the entropy of what is loosely bound. They leave out the layer's own vibrations and the entropy of its arrangements.", "°C": [200, 300, 400], "forward": {"rev-vdW-DF2_zero_point_change_to_the_top_eV": -0.22, "rev-vdW-DF2_prefactor_over_the_top_at_300_°C_per_s": "3.8e+12", "log10_rate_constant_per_s": {"rev-vdW-DF2": [9.0, 9.7, 10.2], "r²SCAN+rVV10": [8.7, 9.4, 9.9], "optB88-vdW": [8.6, 9.3, 9.9], "RPBE": [8.2, 9.0, 9.6], "range": [0.8, 0.7, 0.6], "range_without_RPBE": [0.4, 0.4, 0.3]}}, "backward": {"rev-vdW-DF2_zero_point_change_to_the_top_eV": -0.06, "rev-vdW-DF2_prefactor_over_the_top_at_300_°C_per_s": "5.3e+12", "log10_rate_constant_per_s": {"rev-vdW-DF2": [-0.1, 2.2, 3.8], "r²SCAN+rVV10": [-1.2, 1.3, 3.0], "optB88-vdW": [-0.5, 1.9, 3.5], "RPBE": [-0.7, 1.7, 3.4], "range": [1.1, 0.9, 0.8], "range_without_RPBE": [1.1, 0.9, 0.8]}}, "from_the_gas": {"about": "Of an ideal gas that is trapped at every collision, and then either leaves or takes this step, on 15 sites a nm². It assumes a free way to where the path begins, which may be a ready hole in the layer, so the real chance may be orders of magnitude lower.", "collisions_per_site_and_s_at_10_Pa": [14000.0, 13000.0, 12000.0], "log10_chance_per_collision_if_the_way_in_is_free": {"rev-vdW-DF2": [0.0, 0.0, 0.0], "r²SCAN+rVV10": [0.0, 0.0, 0.0], "optB88-vdW": [0.0, 0.0, 0.0], "RPBE": [-3.3, -3.4, -3.5], "range": [3.3, 3.4, 3.5], "range_without_RPBE": [0.0, 0.0, 0.0]}}}, "in_rev-vdW-DF2": {"apart": {"N2H4*": "N to 1 Ir (×2)", "H*": "H to 2 Ir", "NH2NH*": "N to 1 Ir (×2)"}, "along_the_path": {"before": {"eV_against_the_top_on_the_structures_mesh": -0.55, "parting_N4–H6_Å": 1.05, "bonded": "N to 1 Ir (×2)"}, "top": {"eV_against_the_top_on_the_structures_mesh": 0.0, "parting_N4–H6_Å": 1.48, "bonded": "N to 1 Ir (×2); H to 1 Ir"}, "after": {"eV_against_the_top_on_the_structures_mesh": -0.72, "parting_N4–H6_Å": 3.02, "bonded": "N to 1 Ir (×2); H to 2 Ir"}}, "at_the_top": {"bonds_to_the_slab_Å": {"N1–Ir(s)": [2.15], "N4–Ir(s)": [2.06], "H6–Ir(s)": [1.78]}, "own_bonds_Å": {"N1–H2": 1.03, "N1–H3": 1.03, "N1–N4": 1.44, "N4–H5": 1.03}, "bader_charge_e": 0.03, "bader_charges_e": {"N1": -0.66, "H2": 0.38, "H3": 0.4, "N4": -0.65, "H5": 0.36, "H6": 0.2}, "work_function_eV": {"the_layer_alone": 4.35, "with_it": 3.72}, "wavenumbers_cm-1": "1046i 130 212 278 388 430 508 584 849 910 1038 1055 1191 1287 1531 3221 3325 3357", "to_the_nearest_spectators_Å": ["H5–H(l) 2.31", "H2–H(l) 2.42"], "structure_Å": "N1 0.00 0.00 1.66; H2 -0.14 -0.52 2.54; H3 0.93 0.44 1.65; N4 -1.03 0.98 1.46; H5 -1.31 1.45 2.34; H6 -0.60 1.89 0.39; Ir(s) -0.19 -1.33 -0.02; Ir(s) -2.32 0.34 -0.02; Ir(s) -0.84 2.18 -1.35; H(l) -3.61 1.45 2.58; H(l) 1.61 -2.18 2.56"}}, "doubts": ["The barrier to getting through the layer from the gas has no estimate here, and may be what limits this step."], "run_times": ["a search for a fragment's layers with the learned potential PET-MAD (136 atoms): 4,141 s on 16 vCPUs (AMD EPYC).", "anneals by molecular dynamics, and relaxations with a learned potential, and not DFT (88 atoms): 62 s on one shared H100.", "relaxations with a learned potential, and not DFT (88 atoms): 2 s on one shared H100.", "rev-vdW-DF2 relaxation of a slab in our DFT code, 4 runs (88 atoms): 135 to 250 s each on 16 vCPUs (AMD EPYC).", "rev-vdW-DF2 single point on a slab in our DFT code, with a search for lower electronic states, 4 runs (88 to 94 atoms): 65 to 674 s each on 16 vCPUs (AMD EPYC, Intel Xeon).", "a search for a fragment's poses with the learned potential PET-MAD (78 atoms): 273 s on 16 vCPUs (Intel Xeon).", "a search for a step's saddles with the learned potential PET-MAD, 2 runs (78 to 94 atoms): 716 to 1,494 s each on 16 vCPUs (AMD EPYC, Intel Xeon).", "a search for a fragment's poses among spectators with the learned potential PET-MAD (94 atoms): 541 s on 16 vCPUs (AMD EPYC).", "rev-vdW-DF2 search for a saddle and its ends in our DFT code, with the learned potential PET-MAD choosing the steps (94 atoms): 1,222 s on 16 vCPUs (AMD EPYC).", "r²SCAN+rVV10 single point on a slab in our DFT code, with a search for lower electronic states, 2 runs (88 to 94 atoms): 243 to 286 s each on 16 vCPUs (AMD EPYC).", "optB88-vdW single point on a slab in our DFT code, with a search for lower electronic states, 2 runs (88 to 94 atoms): 99 to 123 s each on 16 vCPUs (Intel Xeon).", "RPBE single point on a slab in our DFT code, with a search for lower electronic states, 2 runs (88 to 94 atoms): 40 to 55 s each on 16 vCPUs (AMD EPYC).", "rev-vdW-DF2 force constants of an adsorbate by finite differences in our DFT code (94 atoms): 627 s on 16 vCPUs (AMD EPYC)."]}